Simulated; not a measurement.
{"formula": "Ba8AuO2", "space_group": "C2/m", "property": "Mössbauer parameters", "of": {"nucleus": "197Au"}, "method": {"name": "r²SCAN+rVV10", "program": "dft", "known_error": "Those of linear gold(I) were 11 to 38% too small, and those of square-planar gold(III) up to 1.9 mm/s off, most of all where the measured one is near zero. These runs use the DFT code's usual PAW data, as the ground state did."}, "notes": ["The hyperfine field rests on the calculated magnetic order, leaves out its orbital and dipolar parts, which can be as large, and isn't given as a value. It has hardly been tested at this nucleus, and may be several times off.", "Spin–orbit coupling is left out, which can move the gradients at and beside Au. In our tests it moved some heavy elements' by next to nothing, and Bi's in Bi₂Se₃ by over half.", "The gradients are those of the magnetic state, whose order, uneven filling of the orbitals or slight distortion can give a site a gradient or an asymmetry that the structure's symmetry forbids.", "The line was fitted to shifts from −1.47 to +2.45 mm/s, so one outside that range may be further off.", "The remaining notes are on the crystal's structure and ground state.", "r²SCAN+rVV10 can give a metal moments that are too large, or that the real one lacks, and can choose the wrong order."], "caution": "The crystal's structure or ground state is in some doubt; see the notes after the results.", "values": {"sites": {"Au": {"isomer_shift_mm_per_s": null, "quadrupole_splitting_mm_per_s": 2.35, "Vzz_1e21_V_per_m2": 22.1, "asymmetry": 0.05, "Vzz_axis": "at 43° to its shortest bond (to Ba)", "contact_hyperfine_field_T": null}}}, "structure": {"cell": {"a": 15.865, "b": 9.553, "c": 7.371, "beta": 93.05}, "sites": [["Ba", "4i", 0.1608, 0, 0.314], ["Ba", "4i", 0.3256, 0, 0.7491], ["Ba", "8j", 0.1019, 0.2171, 0.7568], ["Au", "2a", 0, 0, 0], ["O", "4i", 0.175, 0, 0.6614]], "relaxed_in": "r²SCAN+rVV10", "starting_structure": "a calculated one from the Alexandria database"}, "ground_state": {"method": "r²SCAN+rVV10", "program": "dft", "energy_above_hull_meV_per_atom": 24, "magnetic_order": "ferromagnetic"}, "notes_on_the_results": {"notes": ["The parameters are for atoms at rest. Velocities are for the γ ray of 77.3 keV. The splitting has the sign of eQVzz, for the ground level's tabulated quadrupole moment Q of +547 mb (Stone, IAEA, INDC(NDS)-0833, 2021).", "At Au the isomer shift comes out as +8.84 mm/s.", "At Au the calculation gives a contact hyperfine field of +7.0 T, counted as positive along the crystal's net spin moment.", "The isomer shift is against a source in Pt, from the density at the nucleus by a straight line that is fitted to the measured shifts of 12 sites. It misses those by nearly a fifth of their range, so the shift isn't given as a value.", "The remaining notes are on the crystal's structure and ground state.", "Another structure of this formula, one from Alexandria in space group C2/m too, with much the same sites, lies 6 meV per atom below the crystal."]}, "run_times": {"this_property": ["r²SCAN+rVV10 single point with electric field gradients (11 atoms, 360 k-points, spin-polarised): 4.3 min on 16 vCPUs (Intel Xeon).", "r²SCAN+rVV10 single point with electric field gradients on a coarser k-mesh as a check (11 atoms, 192 k-points, spin-polarised): 2.5 min on 16 vCPUs (Intel Xeon).", "Together these used 1.8 vCPU-hours."]}}